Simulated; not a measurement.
{"series": "recombinative desorption, as the reaction changes (crystal: Si; face: (001)-2×1; cover of the other sites: H; site: the two atoms of one dimer; site's atoms: Si and Ge)", "what_changes": "the reaction", "about": "These values are gathered from the members' own records, and the series may have further members that aren't given here. A pair of members is compared in the methods that have both. The methods disagree on it if two put it in opposite orders, each by more than any stated margin, and it's otherwise too close to tell if one is within that margin. Signs are counted likewise. A percentage is null where the mean size is within the margin. Agreement between methods doesn't show that they're right.", "quantities": [{"quantity": "the barrier from the lowest earlier minimum on the surface to the saddle, in eV", "methods_and_checks": ["Plane-wave PAW DFT on slabs in the DFT code, with no zero-point terms. A learned potential proposed the structures, r²SCAN+rVV10 converged them, and any other method is a single point on those. This sort of step missed our check against measurements. Against 6 measured barriers to the desorption of H₂ from Si, Ge and diamond, and of HCl and HBr from Ge, with zero-point terms added and the lowest of our mechanisms for each, r²SCAN+rVV10 was off by 0.33 eV on average (15% of their mean size), and too high in 4. On the same structures the error was 0.34 eV (15%) in HSE06-D3(BJ), 0.43 eV (19%) in rev-vdW-DF2, 0.49 eV (21%) in RPBE. Of 8 differences over 0.3 eV between those cases, r²SCAN+rVV10 had the right sign in 8, and was off by 0.63 eV (39%) on average. Most of the references rest on desorption peaks with an assumed prefactor, and are uncertain by about 15%. The largest misses, on diamond, are each for one mechanism. RPBE has no dispersion term, so can put a state that dispersion binds, as it does a large adsorbed molecule, far too high. The methods' agreement is therefore also counted without it. A value “on a cluster” is a hybrid's on the slab, corrected to the named method on a cluster that is cut from it, and so isn't independent of that hybrid's."], "members": [{"member": "Br* + H* → HBr(g), at the two atoms of one dimer (Si–Br and Ge–H)", "note": "The path rises with no saddle."}, {"member": "CH₃* + H* → CH₄(g), at the two atoms of one dimer (Si–CH₃ and Ge–H)", "note": "Its own record lists a doubt.", "r²SCAN+rVV10": 2.56, "CCSD(T) on a cluster": 2.83, "HSE06-D3(BJ)": 2.57, "rev-vdW-DF2": 2.36, "RPBE": 2.39, "ωB97M-V": 2.86}, {"member": "Cl* + H* → HCl(g), at the two atoms of one dimer (Si–Cl and Ge–H)", "note": "The path rises with no saddle."}, {"member": "H* + Br* → HBr(g), at the two atoms of one dimer (Si–H and Ge–Br)", "note": "Its own record lists a doubt. Its saddle is very loose, or another motion's.", "r²SCAN+rVV10": 2.51, "CCSD(T) on a cluster": 2.51, "HSE06-D3(BJ)": 2.45, "rev-vdW-DF2": 2.25, "RPBE": 2.23, "ωB97M-V": 2.53}, {"member": "H* + Cl* → HCl(g), at the two atoms of one dimer (Si–H and Ge–Cl)", "note": "The path rises with no saddle."}, {"member": "H* + H* → H₂(g), at the two atoms of one dimer (Si–H and Ge–H)", "note": "Its own record lists a doubt.", "r²SCAN+rVV10": 2.28, "CCSD(T) on a cluster": 2.54, "HSE06-D3(BJ)": 2.28, "rev-vdW-DF2": 2.07, "RPBE": 2.09, "ωB97M-V": 2.53}, {"member": "I* + H* → HI(g), at the two atoms of one dimer (Si–I and Ge–H)", "note": "The path rises with no saddle."}], "agreement": {"margin": 0.03, "all methods but CCSD(T) on a cluster and RPBE": {"on_each_member's_sign": {"agree": 3, "disagree": 0}, "on_each_pair's_order": {"agree": 2, "disagree": 0, "too_close_to_tell": 1}}, "all methods": {"on_each_member's_sign": {"agree": 3, "disagree": 0}, "on_each_pair's_order": {"agree": 2, "disagree": 0, "too_close_to_tell": 1}}, "HSE06-D3(BJ) against r²SCAN+rVV10": {"on_each_member's_sign": {"agree": 3, "disagree": 0}, "on_each_pair's_order": {"agree": 3, "disagree": 0}, "mean_difference": -0.0167, "mean_absolute_difference_as_percent_of_the_mean_size": 1.0, "mean_absolute_difference_in_changes_between_members_as_percent_of_their_mean_size": 25.0}, "rev-vdW-DF2 against r²SCAN+rVV10": {"on_each_member's_sign": {"agree": 3, "disagree": 0}, "on_each_pair's_order": {"agree": 3, "disagree": 0}, "mean_difference": -0.223, "mean_absolute_difference_as_percent_of_the_mean_size": 9.1, "mean_absolute_difference_in_changes_between_members_as_percent_of_their_mean_size": 21.4}, "ωB97M-V against r²SCAN+rVV10": {"on_each_member's_sign": {"agree": 3, "disagree": 0}, "on_each_pair's_order": {"agree": 2, "disagree": 0, "too_close_to_tell": 1}, "mean_difference": 0.19, "mean_absolute_difference_as_percent_of_the_mean_size": 7.8, "mean_absolute_difference_in_changes_between_members_as_percent_of_their_mean_size": 100.0}, "CCSD(T) on a cluster against r²SCAN+rVV10": {"on_each_member's_sign": {"agree": 3, "disagree": 0}, "on_each_pair's_order": {"agree": 2, "disagree": 0, "too_close_to_tell": 1}, "mean_difference": 0.177, "mean_absolute_difference_as_percent_of_the_mean_size": 7.2, "mean_absolute_difference_in_changes_between_members_as_percent_of_their_mean_size": 96.4}, "RPBE against r²SCAN+rVV10": {"on_each_member's_sign": {"agree": 3, "disagree": 0}, "on_each_pair's_order": {"agree": 3, "disagree": 0}, "mean_difference": -0.213, "mean_absolute_difference_as_percent_of_the_mean_size": 8.7, "mean_absolute_difference_in_changes_between_members_as_percent_of_their_mean_size": 39.3}}}, {"quantity": "the largest rise on the whole way from the reactants to the products, any desorption included, in eV", "methods_and_checks": ["Plane-wave PAW DFT on slabs in the DFT code, with no zero-point terms. A learned potential proposed the structures, r²SCAN+rVV10 converged them, and any other method is a single point on those. This sort of step missed our check against measurements. Against 6 measured barriers to the desorption of H₂ from Si, Ge and diamond, and of HCl and HBr from Ge, with zero-point terms added and the lowest of our mechanisms for each, r²SCAN+rVV10 was off by 0.33 eV on average (15% of their mean size), and too high in 4. On the same structures the error was 0.34 eV (15%) in HSE06-D3(BJ), 0.43 eV (19%) in rev-vdW-DF2, 0.49 eV (21%) in RPBE. Of 8 differences over 0.3 eV between those cases, r²SCAN+rVV10 had the right sign in 8, and was off by 0.63 eV (39%) on average. Most of the references rest on desorption peaks with an assumed prefactor, and are uncertain by about 15%. The largest misses, on diamond, are each for one mechanism. RPBE has no dispersion term, so can put a state that dispersion binds, as it does a large adsorbed molecule, far too high. The methods' agreement is therefore also counted without it. A value “on a cluster” is a hybrid's on the slab, corrected to the named method on a cluster that is cut from it, and so isn't independent of that hybrid's."], "members": [{"member": "Br* + H* → HBr(g), at the two atoms of one dimer (Si–Br and Ge–H)", "note": "No saddle was found.", "r²SCAN+rVV10": 2.77, "CCSD(T) on a cluster": 2.8, "HSE06-D3(BJ)": 2.78, "rev-vdW-DF2": 2.45, "RPBE": 2.09, "ωB97M-V": 2.88}, {"member": "CH₃* + H* → CH₄(g), at the two atoms of one dimer (Si–CH₃ and Ge–H)", "note": "Its own record lists a doubt.", "r²SCAN+rVV10": 2.56, "CCSD(T) on a cluster": 2.83, "HSE06-D3(BJ)": 2.57, "rev-vdW-DF2": 2.36, "RPBE": 2.39, "ωB97M-V": 2.86}, {"member": "Cl* + H* → HCl(g), at the two atoms of one dimer (Si–Cl and Ge–H)", "note": "No saddle was found.", "r²SCAN+rVV10": 2.7, "CCSD(T) on a cluster": 2.7, "HSE06-D3(BJ)": 2.66, "rev-vdW-DF2": 2.38, "RPBE": 2.05, "ωB97M-V": 2.8}, {"member": "H* + Br* → HBr(g), at the two atoms of one dimer (Si–H and Ge–Br)", "note": "Its own record lists a doubt.", "r²SCAN+rVV10": 2.7, "CCSD(T) on a cluster": 2.71, "HSE06-D3(BJ)": 2.71, "rev-vdW-DF2": 2.41, "RPBE": 2.24, "ωB97M-V": 2.78}, {"member": "H* + Cl* → HCl(g), at the two atoms of one dimer (Si–H and Ge–Cl)", "note": "No saddle was found.", "r²SCAN+rVV10": 2.51, "CCSD(T) on a cluster": 2.46, "HSE06-D3(BJ)": 2.48, "rev-vdW-DF2": 2.23, "RPBE": 1.91, "ωB97M-V on a cluster": 2.55}, {"member": "H* + H* → H₂(g), at the two atoms of one dimer (Si–H and Ge–H)", "note": "Its own record lists a doubt.", "r²SCAN+rVV10": 2.28, "CCSD(T) on a cluster": 2.54, "HSE06-D3(BJ)": 2.28, "rev-vdW-DF2": 2.07, "RPBE": 2.09, "ωB97M-V": 2.53}, {"member": "I* + H* → HI(g), at the two atoms of one dimer (Si–I and Ge–H)", "note": "No saddle was found. Its own record lists a doubt.", "r²SCAN+rVV10": 2.81, "CCSD(T) on a cluster": 2.85, "HSE06-D3(BJ)": 2.89, "rev-vdW-DF2": 2.48, "RPBE": 2.08, "ωB97M-V": 2.91}], "agreement": {"margin": 0.03, "all methods but CCSD(T) on a cluster and RPBE and ωB97M-V on a cluster": {"on_each_member's_sign": {"agree": 7, "disagree": 0}, "on_each_pair's_order": {"agree": 16, "disagree": 2, "too_close_to_tell": 3}}, "all methods": {"on_each_member's_sign": {"agree": 7, "disagree": 0}, "on_each_pair's_order": {"agree": 8, "disagree": 8, "too_close_to_tell": 5}}, "HSE06-D3(BJ) against r²SCAN+rVV10": {"on_each_member's_sign": {"agree": 7, "disagree": 0}, "on_each_pair's_order": {"agree": 20, "disagree": 0, "too_close_to_tell": 1}, "mean_difference": 0.00571, "mean_absolute_difference_as_percent_of_the_mean_size": 1.0, "mean_absolute_difference_in_changes_between_members_as_percent_of_their_mean_size": 20.0}, "rev-vdW-DF2 against r²SCAN+rVV10": {"on_each_member's_sign": {"agree": 7, "disagree": 0}, "on_each_pair's_order": {"agree": 18, "disagree": 0, "too_close_to_tell": 3}, "mean_difference": -0.279, "mean_absolute_difference_as_percent_of_the_mean_size": 10.6, "mean_absolute_difference_in_changes_between_members_as_percent_of_their_mean_size": 28.9}, "ωB97M-V against r²SCAN+rVV10": {"on_each_member's_sign": {"agree": 6, "disagree": 0}, "on_each_pair's_order": {"agree": 10, "disagree": 2, "too_close_to_tell": 3}, "mean_difference": 0.157, "mean_absolute_difference_as_percent_of_the_mean_size": 5.9, "mean_absolute_difference_in_changes_between_members_as_percent_of_their_mean_size": 47.6}, "CCSD(T) on a cluster against r²SCAN+rVV10": {"on_each_member's_sign": {"agree": 7, "disagree": 0}, "on_each_pair's_order": {"agree": 15, "disagree": 3, "too_close_to_tell": 3}, "mean_difference": 0.08, "mean_absolute_difference_as_percent_of_the_mean_size": 3.6, "mean_absolute_difference_in_changes_between_members_as_percent_of_their_mean_size": 67.1}, "RPBE against r²SCAN+rVV10": {"on_each_member's_sign": {"agree": 7, "disagree": 0}, "on_each_pair's_order": {"agree": 8, "disagree": 8, "too_close_to_tell": 5}, "mean_difference": -0.497, "mean_absolute_difference_as_percent_of_the_mean_size": 19.0, "mean_absolute_difference_in_changes_between_members_as_percent_of_their_mean_size": 126.7}}}, {"quantity": "the reaction energy, in eV", "methods_and_checks": ["Plane-wave PAW DFT on slabs in the DFT code, with no zero-point terms. A learned potential proposed the structures, r²SCAN+rVV10 converged them, and any other method is a single point on those. This sort of step missed our check against measurements. Against 6 measured barriers to the desorption of H₂ from Si, Ge and diamond, and of HCl and HBr from Ge, with zero-point terms added and the lowest of our mechanisms for each, r²SCAN+rVV10 was off by 0.33 eV on average (15% of their mean size), and too high in 4. On the same structures the error was 0.34 eV (15%) in HSE06-D3(BJ), 0.43 eV (19%) in rev-vdW-DF2, 0.49 eV (21%) in RPBE. Of 8 differences over 0.3 eV between those cases, r²SCAN+rVV10 had the right sign in 8, and was off by 0.63 eV (39%) on average. Most of the references rest on desorption peaks with an assumed prefactor, and are uncertain by about 15%. The largest misses, on diamond, are each for one mechanism. RPBE has no dispersion term, so can put a state that dispersion binds, as it does a large adsorbed molecule, far too high. The methods' agreement is therefore also counted without it. A value “on a cluster” is a hybrid's on the slab, corrected to the named method on a cluster that is cut from it, and so isn't independent of that hybrid's."], "members": [{"member": "Br* + H* → HBr(g), at the two atoms of one dimer (Si–Br and Ge–H)", "r²SCAN+rVV10": 2.77, "CCSD(T) on a cluster": 2.8, "HSE06-D3(BJ)": 2.78, "rev-vdW-DF2": 2.45, "RPBE": 2.09, "ωB97M-V": 2.88}, {"member": "CH₃* + H* → CH₄(g), at the two atoms of one dimer (Si–CH₃ and Ge–H)", "note": "Its own record lists a doubt.", "r²SCAN+rVV10": 1.62, "CCSD(T) on a cluster": 1.69, "HSE06-D3(BJ)": 1.61, "rev-vdW-DF2": 1.34, "RPBE": 1.0, "ωB97M-V": 1.77}, {"member": "Cl* + H* → HCl(g), at the two atoms of one dimer (Si–Cl and Ge–H)", "r²SCAN+rVV10": 2.7, "CCSD(T) on a cluster": 2.7, "HSE06-D3(BJ)": 2.66, "rev-vdW-DF2": 2.38, "RPBE": 2.05, "ωB97M-V": 2.8}, {"member": "H* + Br* → HBr(g), at the two atoms of one dimer (Si–H and Ge–Br)", "note": "Its own record lists a doubt.", "r²SCAN+rVV10": 2.7, "CCSD(T) on a cluster": 2.71, "HSE06-D3(BJ)": 2.71, "rev-vdW-DF2": 2.41, "RPBE": 2.06, "ωB97M-V": 2.78}, {"member": "H* + Cl* → HCl(g), at the two atoms of one dimer (Si–H and Ge–Cl)", "r²SCAN+rVV10": 2.51, "CCSD(T) on a cluster": 2.46, "HSE06-D3(BJ)": 2.48, "rev-vdW-DF2": 2.23, "RPBE": 1.91, "ωB97M-V on a cluster": 2.55}, {"member": "H* + H* → H₂(g), at the two atoms of one dimer (Si–H and Ge–H)", "note": "Its own record lists a doubt.", "r²SCAN+rVV10": 1.84, "CCSD(T) on a cluster": 1.92, "HSE06-D3(BJ)": 1.83, "rev-vdW-DF2": 1.52, "RPBE": 1.39, "ωB97M-V": 2.0}, {"member": "I* + H* → HI(g), at the two atoms of one dimer (Si–I and Ge–H)", "note": "Its own record lists a doubt.", "r²SCAN+rVV10": 2.81, "CCSD(T) on a cluster": 2.85, "HSE06-D3(BJ)": 2.89, "rev-vdW-DF2": 2.48, "RPBE": 2.08, "ωB97M-V": 2.91}], "agreement": {"margin": 0.03, "all methods but CCSD(T) on a cluster and RPBE and ωB97M-V on a cluster": {"on_each_member's_sign": {"agree": 7, "disagree": 0}, "on_each_pair's_order": {"agree": 19, "disagree": 0, "too_close_to_tell": 2}}, "all methods": {"on_each_member's_sign": {"agree": 7, "disagree": 0}, "on_each_pair's_order": {"agree": 16, "disagree": 0, "too_close_to_tell": 5}}, "HSE06-D3(BJ) against r²SCAN+rVV10": {"on_each_member's_sign": {"agree": 7, "disagree": 0}, "on_each_pair's_order": {"agree": 20, "disagree": 0, "too_close_to_tell": 1}, "mean_difference": 0.00143, "mean_absolute_difference_as_percent_of_the_mean_size": 1.1, "mean_absolute_difference_in_changes_between_members_as_percent_of_their_mean_size": 8.2}, "rev-vdW-DF2 against r²SCAN+rVV10": {"on_each_member's_sign": {"agree": 7, "disagree": 0}, "on_each_pair's_order": {"agree": 19, "disagree": 0, "too_close_to_tell": 2}, "mean_difference": -0.306, "mean_absolute_difference_as_percent_of_the_mean_size": 12.6, "mean_absolute_difference_in_changes_between_members_as_percent_of_their_mean_size": 4.6}, "ωB97M-V against r²SCAN+rVV10": {"on_each_member's_sign": {"agree": 6, "disagree": 0}, "on_each_pair's_order": {"agree": 13, "disagree": 0, "too_close_to_tell": 2}, "mean_difference": 0.117, "mean_absolute_difference_as_percent_of_the_mean_size": 4.8, "mean_absolute_difference_in_changes_between_members_as_percent_of_their_mean_size": 6.4}, "CCSD(T) on a cluster against r²SCAN+rVV10": {"on_each_member's_sign": {"agree": 7, "disagree": 0}, "on_each_pair's_order": {"agree": 20, "disagree": 0, "too_close_to_tell": 1}, "mean_difference": 0.0257, "mean_absolute_difference_as_percent_of_the_mean_size": 1.7, "mean_absolute_difference_in_changes_between_members_as_percent_of_their_mean_size": 10.0}, "RPBE against r²SCAN+rVV10": {"on_each_member's_sign": {"agree": 7, "disagree": 0}, "on_each_pair's_order": {"agree": 16, "disagree": 0, "too_close_to_tell": 5}, "mean_difference": -0.624, "mean_absolute_difference_as_percent_of_the_mean_size": 25.8, "mean_absolute_difference_in_changes_between_members_as_percent_of_their_mean_size": 18.3}}}]}